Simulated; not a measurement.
{"formula": "Zr2AgAu2", "space_group": "P4/mbm", "property": "relaxed structure and formation energy", "method": {"name": "r²SCAN", "program": "our DFT code", "known_error": "On alloys and other crystals with few anions or none in our tests, it missed measured formation enthalpies by 0.05 eV per atom and volumes by 1.5% on average. Its competing phases and elements may have used any of our builds. Put on one zero, their energies agreed within 0.13 meV per atom in nine of ten, but about one magnetic run in fifty ended in another state."}, "notes": ["A learned potential took the relaxation's first steps, and DFT finished it. No distortion of lower symmetry was looked for, except any that an order of spins or orbitals brings, so the crystal may be unstable against one.", "The values with spin–orbit coupling rest on a further run, with no atom moved. All the others leave it out. In our tests on six compounds, our DFT code and VASP differed by 0.01 eV per atom on average in the coupling's effect on the formation energy.", "The hull is built from a list of measured and predicted phases of these elements, in the same method. Most of those were relaxed by a learned potential and then loosely by DFT, which in a few left the potential's cell as it was.", "In our tests the cohesive energies of 22 transition metals missed by 0.4 eV per atom on average, and a compound carries its elements' errors in proportion.", "The states at the Fermi level are averaged over about 0.1 eV.", "The formation energy is relative to ω-Zr (lower in r²SCAN than its usual form), fcc Ag and fcc Au.", "Our list of phases has no other structure of this formula, so none was compared."], "structure": {"cell": {"a": 7.53, "c": 3.533}, "sites": [["Zr", "4g", 0.1704, 0.6704, 0], ["Ag", "2b", 0, 0, 0.5], ["Au", "4h", 0.3685, 0.8685, 0.5]], "relaxed_in": "r²SCAN", "before_relaxation": {"source": "a calculated one from the Alexandria database", "space_group": "P4/mbm", "cell": {"a": 7.601, "c": 3.545}, "sites": [["Zr", "4g", 0.1701, 0.6701, 0], ["Ag", "2b", 0, 0, 0.5], ["Au", "4h", 0.3686, 0.8686, 0.5]]}}, "values": {"formation_energy_eV_per_atom": -0.415, "energy_above_hull_meV_per_atom": 64, "cohesive_energy_eV_per_atom": 4.63, "band_gap_eV": 0.0, "states_at_fermi_level_per_eV_per_atom": 0.62, "unenhanced_sommerfeld_coefficient_mJ_per_K2_per_mol_of_atoms": 1.45, "density_g_per_cm3": 11.34, "volume_Å3_per_atom": 20.03, "magnetic_order": "none", "formation_energy_with_spin_orbit_eV_per_atom": -0.458, "band_gap_with_spin_orbit_eV": 0.0, "states_at_fermi_level_with_spin_orbit_per_eV_per_atom": 0.62, "dimensions_of_bonding": 3, "is_polar": false, "nearest_neighbours_Å": {"Zr–Au": 2.75, "Ag–Au": 2.95}, "neighbours": {"Zr": "6 Au (2 at 2.75 and 4 at 2.89 Å), 4 Ag at 3.31 Å and 3 Zr (2 at 3.53 and 1 at 3.63 Å)", "Ag": "4 Au at 2.95 Å, 8 Zr at 3.31 Å and 2 Ag at 3.53 Å", "Au": "6 Zr (2 at 2.75 and 4 at 2.89 Å), 1 Au at 2.80 Å and 2 Ag at 2.95 Å"}, "lowest_mixture_of_other_formulas": [{"formula": "ZrAu", "space_group": "P4/nmm", "share_of_atoms": 0.8, "formation_energy_eV_per_atom": -0.599, "structure_is_by_analogy": true}, {"formula": "Ag", "share_of_atoms": 0.2}], "energy_above_that_mixture_meV_per_atom": 64}, "notes_on_the_results": {"notes": ["No lower state came from starting with parallel or opposed spins."]}, "run_times": {"relaxation_and_ground_state": ["The learned potential PET-MAD, first guess at the structure, which DFT may not use (10 atoms): 17 s on 4 vCPUs (Intel Xeon).", "Our DFT code, r²SCAN single point, 9 runs (10 atoms): from 14 s (63 k-points, spin-polarised) to 64 s (160 k-points, spin-polarised, light settings) on 4 vCPUs (Intel Xeon), summing to 4.9 min.", "Our DFT code, r²SCAN single point, 3 runs (20 atoms, 96 k-points, spin-polarised, light settings): 6 to 24 s each on 16 vCPUs, summing to 54 s.", "Our DFT code, r²SCAN relaxation (10 atoms, 192 k-points, 5 steps): 26 s on 4 vCPUs (Intel Xeon).", "Our DFT code, r²SCAN single point with band energies (10 atoms, 216 k-points, bands at 138 k-points): 10 s on 16 vCPUs (Intel Xeon).", "Our DFT code, r²SCAN single point with density of states (10 atoms, 108 k-points, 864-point k-mesh for the density of states): 28 s on 4 vCPUs (Intel Xeon).", "Our DFT code, r²SCAN+SOC single point with density of states (10 atoms, 108 k-points, 864-point k-mesh for the density of states): 36 s on 16 vCPUs (Intel Xeon).", "Together these used 51 vCPU-minutes."]}}